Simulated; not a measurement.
{"formula": "Ba12Ga3O4", "space_group": "Im-3", "property": "surface energy and work function", "of": {"face": "(1 0 0)", "terminations": ["Ba4Ga2 (out of Ba4Ga3), with 2 Ba at 2.36 Å beneath it as cut", "Ga (out of Ba4Ga3), with 2 Ba at 2.36 Å beneath it as cut"]}, "method": {"name": "r²SCAN+rVV10 on a slab", "program": "dft", "known_error": "In our r²SCAN tests, work functions were 0.2 eV too low on average and up to 0.7 (37 faces of 16 crystals), and five elements' mean surface energies within 21% of measurement; compounds' are untested."}, "notes": ["The surface stress is rough: in our test on one face of a metal, it went from 0.8 to 1.9 N/m with the mesh and the thickness.", "The cut shares one plane's atoms unevenly between the two sides, and a face that ends in a whole plane can have very different values.", "The cut breaks 6.8 Ba–Ga (3.41 to 3.78 Å) and 3.4 Ba–O (2.74 Å) bonds per nm², besides 6.8 Ba–Ga (4.25 Å) contacts, for the two new faces together.", "The slab's two sides differ, so its energy and stress are their means, and any pair of numbers is in the order of the terminations.", "The slab is bare and stoichiometric. A learned potential (PET-OMat) chose its cut and starting positions, from which r²SCAN+rVV10 relaxed it, with its middle held. A reconstruction may have been missed, and no other thickness was tried."], "caution": "Some of these results are doubtful; see the notes after them.", "structure": {"cell": {"a": 10.826}, "sites": [["Ba", "24g", 0, 0.2271, 0.2819], ["Ga", "6b", 0, 0.5, 0.5], ["O", "8c", 0.25, 0.25, 0.25]], "relaxed_in": "r²SCAN+rVV10", "starting_structure": "a calculated one from the Alexandria database", "slab": {"atoms": 38, "thickness_A": 10.8, "surface_cell": {"a": 10.83, "b": 10.83, "gamma": 90.0}}}, "values": {"mean_surface_energy_J_per_m2": 0.59, "work_function_eV": [2.34, 2.96], "mean_tensile_surface_stress_averaged_over_directions_N_per_m": 0.5, "outer_atoms_move_out_from_slab_middle_A": [{"Ba": 0.11, "Ga": {"least": -0.66, "greatest": -0.42}}, {"Ga": -0.57}]}, "ground_state": {"method": "r²SCAN+rVV10", "program": "dft", "energy_above_hull_meV_per_atom": 23, "magnetic_order": "none"}, "notes_on_the_results": {"notes": ["Relaxed in a learned potential, the crystal itself gains a little by distorting, which may have lowered this surface energy by up to 0.03 J/m².", "Another cut of this face gives 0.55 J/m², as the mean of its two sides.", "Another cut of this face gives 0.65 J/m²."]}, "run_times": {"this_property": ["The learned potential PET-OMat, first guess at the structure, which DFT may not use (19 atoms): 9 s on 4 vCPUs (Intel Xeon).", "The learned potential PET-OMat, screening and relaxations of candidate slabs, 4 runs: from 85 s to 4.7 min (both of those: at most 112 atoms, 1 face) on 16 vCPUs, summing to 14 min.", "r²SCAN+rVV10 relaxation in a fixed cell, 6 runs (cell with vacuum): from 46 s (38 atoms, 16 k-points, 4 steps) to 5.7 min (76 atoms, 12 k-points, 7 steps) on 16 vCPUs, summing to 16 min.", "r²SCAN+rVV10 relaxation in a fixed cell (57 atoms, 12 k-points, cell with vacuum, 11 steps): 15 s on one H100 GPU.", "r²SCAN+rVV10 single point, 3 runs: from 5 s (38 atoms, 36 k-points, cell with vacuum) to 10 s (76 atoms, 24 k-points, cell with vacuum) on one H100 GPU, summing to 22 s.", "r²SCAN+rVV10 single point, 4 runs: from 3.2 min (19 atoms, 324 k-points) to 7.4 min (19 atoms, 360 k-points) on 4 vCPUs (Intel Xeon), summing to 20 min.", "r²SCAN+rVV10 single point, 4 runs (cell with vacuum): from 1.7 min (57 atoms, 24 k-points) to 2.9 min (38 atoms, 25 k-points) on 16 vCPUs, summing to 8.5 min.", "Together these used 11 vCPU-hours and 37 s of an H100.", "These runs were for 7 cuts of its faces together."]}}